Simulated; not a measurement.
{"series": "Ni adatoms on faces of Rh", "what_changes": "the face", "about": "These values are gathered from the members' own records, and the series may have further members that aren't given here. A pair of members is compared in the methods that have both. The methods disagree on it if two put it in opposite orders, each by more than any stated margin, and it's otherwise too close to tell if one is within that margin. Signs are counted likewise. A percentage is null where the mean size is within the margin. Agreement between methods doesn't show that they're right.", "quantities": [{"quantity": "barrier for hopping, in the easiest direction, in eV", "methods_and_checks": ["Plane-wave PAW in the DFT code. Sites and paths were searched on a learned potential that was corrected to each member's first method, and were converged in every semilocal one, while any hybrid's values are single points. A barrier for hopping is the highest saddle on the lowest route that was found from the adatom's lowest site to a copy of it, less that site's energy. On flat faces, mostly of metals, r²SCAN+rVV10's barriers have a median error of 26% against 87 measurements, which misses our mark of 20%."], "members": [{"member": "Rh(100)", "note": "Its own record lists a doubt.", "r²SCAN+rVV10": 0.839, "PBEsol": 0.835, "RPBE": 0.714}, {"member": "Rh(110)", "note": "Its own record lists a doubt.", "PBEsol": 0.541, "r²SCAN+rVV10": 0.433, "RPBE": 0.452}, {"member": "Rh(111)", "note": "Its own record lists a doubt.", "PBEsol": 0.147, "r²SCAN+rVV10": 0.187, "RPBE": 0.139}], "agreement": {"margin": 0.02, "all methods": {"on_each_member's_sign": {"agree": 3, "disagree": 0}, "on_each_pair's_order": {"agree": 3, "disagree": 0}}, "PBEsol against r²SCAN+rVV10": {"on_each_member's_sign": {"agree": 3, "disagree": 0}, "on_each_pair's_order": {"agree": 3, "disagree": 0}, "mean_difference": 0.0213, "mean_absolute_difference_as_percent_of_the_mean_size": 10.4, "mean_absolute_difference_in_changes_between_members_as_percent_of_their_mean_size": 22.7}, "RPBE against r²SCAN+rVV10": {"on_each_member's_sign": {"agree": 3, "disagree": 0}, "on_each_pair's_order": {"agree": 3, "disagree": 0}, "mean_difference": -0.0513, "mean_absolute_difference_as_percent_of_the_mean_size": 13.2, "mean_absolute_difference_in_changes_between_members_as_percent_of_their_mean_size": 22.1}}}, {"quantity": "barrier for exchange with a surface atom, in eV", "methods_and_checks": ["Plane-wave PAW in the DFT code. Sites and paths were searched on a learned potential that was corrected to each member's first method, and were converged in every semilocal one, while any hybrid's values are single points. In an exchange the adatom takes a surface atom's place, and that atom becomes the adatom. On flat faces, mostly of metals, r²SCAN+rVV10's barriers have a median error of 26% against 87 measurements, which misses our mark of 20%."], "members": [{"member": "Rh(100)", "note": "Its own record lists a doubt.", "r²SCAN+rVV10": 1.305, "PBEsol": 1.358, "RPBE": 1.184}, {"member": "Rh(110)", "note": "Its own record lists a doubt.", "PBEsol": 0.985, "r²SCAN+rVV10": 0.692, "RPBE": 0.815}], "agreement": {"margin": 0.02, "all methods": {"on_each_member's_sign": {"agree": 2, "disagree": 0}, "on_each_pair's_order": {"agree": 1, "disagree": 0}}, "PBEsol against r²SCAN+rVV10": {"on_each_member's_sign": {"agree": 2, "disagree": 0}, "on_each_pair's_order": {"agree": 1, "disagree": 0}, "mean_difference": 0.173, "mean_absolute_difference_as_percent_of_the_mean_size": 17.3, "mean_absolute_difference_in_changes_between_members_as_percent_of_their_mean_size": 39.2}, "RPBE against r²SCAN+rVV10": {"on_each_member's_sign": {"agree": 2, "disagree": 0}, "on_each_pair's_order": {"agree": 1, "disagree": 0}, "mean_difference": 0.001, "mean_absolute_difference_as_percent_of_the_mean_size": 12.2, "mean_absolute_difference_in_changes_between_members_as_percent_of_their_mean_size": 39.8}}}, {"quantity": "adsorption energy, in eV", "methods_and_checks": ["Plane-wave PAW in the DFT code. Sites and paths were searched on a learned potential that was corrected to each member's first method, and were converged in every semilocal one, while any hybrid's values are single points. An adsorption energy is from the clean slab and the free atom, and is negative where the atom binds. Against 26 measured adsorption energies of metal atoms, nearly all on metals, r²SCAN+rVV10's median error is 26% (0.53 eV; always guessing the measured median gives 15%), and it binds too strongly in 21. That misses our mark of 10%."], "members": [{"member": "Rh(100)", "note": "Its own record lists a doubt.", "r²SCAN+rVV10": -4.366, "PBEsol": -4.885, "RPBE": -3.701}, {"member": "Rh(110)", "note": "Its own record lists a doubt.", "PBEsol": -5.135, "r²SCAN+rVV10": -4.455, "RPBE": -3.855}, {"member": "Rh(111)", "note": "Its own record lists a doubt.", "PBEsol": -4.295, "r²SCAN+rVV10": -3.782, "RPBE": -3.196}], "agreement": {"margin": 0.02, "all methods": {"on_each_member's_sign": {"agree": 3, "disagree": 0}, "on_each_pair's_order": {"agree": 3, "disagree": 0}}, "PBEsol against r²SCAN+rVV10": {"on_each_member's_sign": {"agree": 3, "disagree": 0}, "on_each_pair's_order": {"agree": 3, "disagree": 0}, "mean_difference": -0.571, "mean_absolute_difference_as_percent_of_the_mean_size": 13.6, "mean_absolute_difference_in_changes_between_members_as_percent_of_their_mean_size": 24.8}, "RPBE against r²SCAN+rVV10": {"on_each_member's_sign": {"agree": 3, "disagree": 0}, "on_each_pair's_order": {"agree": 3, "disagree": 0}, "mean_difference": 0.617, "mean_absolute_difference_as_percent_of_the_mean_size": 14.7, "mean_absolute_difference_in_changes_between_members_as_percent_of_their_mean_size": 11.7}}}]}